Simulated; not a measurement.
{"formula": "BaZn6Ga12", "space_group": "R-3m", "property": "optical response and colour of a metal", "method": {"name": "r²SCAN", "program": "dft", "known_error": "In our tests on 21 metals, its reflectance near 633 nm missed the measured one by 4 percentage points in the median, but by 19 to 28 in copper, TiN and AuAl₂, and in an earlier test by 38 in VN."}, "notes": ["The spectrum is that of independent particles, without local fields or spin–orbit coupling. The free electrons' damping isn't calculated, but taken as 0.1 eV. The transitions between bands are smeared by 0.1 eV, and their lifetimes, which would smooth peaks and dips, are left out.", "A reflectance is a flat surface's at normal incidence, and the colour is that of its mirror reflection in daylight. They and ε are means over polarisations. The film is free-standing and has that mean ε, and the sunlight is AM1.5G. The sphere is far smaller than the wavelength, and a value for a range is a mean over photon energy.", "The lowest plasmon is taken as the first energy at which ε₁ rises through zero with an ε₂ under 2, or under 5 if that zero is sharp. The strongest peak of energy loss can lie far higher. Over 8 eV ε₁ often grazes zero, so the plasmon can be many eV wide, and another zero could have counted. Its energy hasn't been tested against measurement."], "structure": {"cell": {"a": 12.101, "c": 8.538}, "sites": [["Ba", "3a", 0, 0, 0], ["Zn", "18h", 0.1677, 0.8323, 0.5528], ["Ga", "18g", 0.3961, 0, 0.5], ["Ga", "18h", 0.0768, 0.9232, 0.3537]], "relaxed_in": "r²SCAN", "starting_structure": "a calculated one from the Alexandria database"}, "values": {"unscreened_plasma_energy_of_free_electrons_eV": 5.29, "least_unscreened_plasma_energy_over_polarisations_eV": 5.05, "polarisation_of_plasmon_and_onset": "along c", "lowest_plasmon_eV": 12.58, "interband_onset_eV": null, "reflectance_percent": {"450 nm": 79, "550 nm": 82, "633 nm": 83, "650 nm": 83}, "permittivity_at_633_nm": {"ε1": -36, "ε2": 26}, "interband_ε2": {"0.5 eV": 201, "0.75 eV": 140, "1 eV": 86, "1.25 eV": 68, "1.5 eV": 49, "2 eV": 24, "3 eV": 11, "5 eV": 2.8}, "plasmonic_quality_−ε1/ε2_at_633_nm": 1.4, "colour_CIELAB": {"L*": 93, "a*": 0, "b*": 2, "C*": 2}, "sunlight_absorbed_by_an_opaque_piece_percent": 17, "daylight_through_a_10_nm_film_percent": 13, "width_of_hyperbolic_range_eV": 0.0, "absorption_of_a_small_sphere_in_water_um2_per_um3": {"400 to 700 nm": 6.8, "700 to 1350 nm": 1.6}, "mean_interband_ε2_from_800_to_2500_nm": 101}, "ground_state": {"method": "r²SCAN", "program": "dft", "energy_above_hull_meV_per_atom": 140, "magnetic_order": "none"}, "notes_on_the_results": {"notes": ["The free electrons' plasma energy is 5.29 eV (5.1 across c and 5.7 along c). The plasmon is given for light polarised along c, where the crystal conducts best. With the transitions between bands, the lowest plasmon lies at 12.58 eV, where that polarisation's ε₁ rises through zero and ε₂, with the free electrons' part, is 0.30.", "For light polarised along c, the ε₂ of the transitions between bands is already over 1 at 0.3 eV, the lowest energy that is looked at, so no onset is given. A clear window, in which it stays under 1 just above the plasmon, is looked for only where the plasmon lies under 5 eV.", "At 633 nm, depending on the polarisation, it reflects 84% across c and 82% along c, a contrast of 2 points.", "The absorption of a small sphere of it in water has no strong, clear peak between 0.5 and 5 eV, but rises to 83 μm² per μm³ by 5 eV. The sphere's plasmon needs ε₁ near −3.5 and a small ε₂."]}, "run_times": {"this_property": ["r²SCAN single point with independent-particle optics (19 atoms, 6×6×6 k-mesh, 232 bands, k·p interpolation between the k-points): 80 s on 16 vCPUs (AMD EPYC)."]}}